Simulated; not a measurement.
{"formula": "FeWO4", "space_group": "P2/c", "property": "surface energy and band edges", "of": {"face": "(0 1 0)", "termination": "2 O, with Fe at 0.27 Å beneath it as cut"}, "method": {"name": "r²SCAN+U (U = 2.5 eV on Fe and 3 eV on W) on a slab", "program": "dft"}, "notes": ["Those differ slightly, which adds to the error of any difference between the runs, and can by itself fail a check.", "The cut breaks 16.8 Fe–O (2.17 Å) bonds per nm², for the two new faces together.", "In the slab, the orbitals that have a U started from the crystal's own filling. The free atoms were slightly shaken. The outer ions' other fillings weren't searched, and one may lie lower.", "The slab is bare and stoichiometric. A learned potential (PET-OMat) chose its cut and starting positions, from which r²SCAN+U relaxed it.", "The values leave out spin–orbit coupling.", "The remaining notes are on the crystal's structure and ground state.", "In our tests on oxides, the gap in r²SCAN with a U missed measured ones by 0.5 eV on average, and was about as often too wide as too narrow.", "r²SCAN+U can choose the wrong magnetic order, or give one to a crystal that really has none."], "caution": "Some of these results are doubtful; see the notes after them.", "values": {"surface_energy_J_per_m2": null, "ionisation_energy_eV": null, "electron_affinity_eV": null}, "structure": {"cell": {"a": 4.763, "b": 5.686, "c": 4.995, "beta": 90.15}, "sites": [["Fe", "2e", 0, 0.1718, 0.25], ["W", "2f", 0.5, 0.6799, 0.25], ["O", "4g", 0.2456, 0.1247, 0.6069], ["O", "4g", 0.2888, 0.3911, 0.0652]], "relaxed_in": "r²SCAN+U (U = 2.5 eV on Fe and 3 eV on W)", "starting_structure": "a measured one from the Crystallography Open Database", "slab": {"atoms": 48, "thickness_A": 11.4, "surface_cell": {"a": 5.0, "b": 9.53, "gamma": 89.8}}}, "ground_state": {"method": "r²SCAN+U", "program": "dft", "energy_above_hull_meV_per_atom": 0, "magnetic_order": "antiferromagnetic"}, "notes_on_the_results": {"notes": ["The slab, or the cell that it's set against, may not have kept the crystal's state of spins and orbitals. So its figures are unreliable, and none is given as a value.", "The remaining notes are on the crystal's structure and ground state.", "The lowest calculated mixture of competing phases rests on the fitted energy of Fe, with which that metal's compounds are usually off by 0.1 eV for each of its atoms, and seldom by over 0.3. Alloys and other metal-rich compounds of Fe are left out in r²SCAN+U, and one of them might lower the mixture."], "on_the_method": {"known_error": "None applies, since it gives no value."}}, "run_times": {"this_property": ["The learned potential PET-OMat, first guess at the structure, which DFT may not use (24 atoms): 10 s on 4 vCPUs (AMD EPYC).", "The learned potential PET-OMat, screening and relaxations of candidate slabs, 4 runs: from 94 s (at most 96 atoms, 1 face) to 6.4 min (at most 200 atoms, 4 faces) on 16 vCPUs (Intel Xeon), summing to 15 min.", "r²SCAN+U relaxation in a fixed cell, with its SCF unconverged (48 atoms, 8 k-points, spin-polarised, cell with vacuum): 8.4 min on 16 vCPUs (AMD EPYC).", "r²SCAN+U relaxation in a fixed cell (48 atoms, 8 k-points, spin-polarised, cell with vacuum, 9 steps): 47 min on 32 vCPUs (AMD EPYC).", "r²SCAN+U single point, 3 runs (24 atoms, spin-polarised): from 16 s (75 k-points) to 22 s (70 k-points) on 16 vCPUs (AMD EPYC), summing to 55 s.", "r²SCAN+U relaxation in a fixed cell, 3 runs (24 atoms, spin-polarised): from 2.0 min (63 k-points, 8 steps) to 2.9 min (75 k-points, 8 steps) on 16 vCPUs (AMD EPYC), summing to 7.2 min.", "r²SCAN+U single point, 3 runs (spin-polarised, cell with vacuum): from 60 s (48 atoms, 15 k-points) to 1.8 min (72 atoms, 10 k-points) on 16 vCPUs (AMD EPYC), summing to 4.2 min.", "r²SCAN+U relaxation in a fixed cell, 2 runs (72 atoms, spin-polarised, cell with vacuum): 5.6 min (8 k-points, 9 steps) and 9.4 min (6 k-points, 16 steps) on 16 vCPUs (AMD EPYC).", "r²SCAN+U single point with band energies (24 atoms, 30 k-points, bands at 1 k-point, spin-polarised): 27 s on 4 vCPUs (AMD EPYC).", "HSE06 single point with band energies (24 atoms, 30 k-points, bands at 2 k-points, spin-polarised): 83 s on 16 vCPUs (AMD EPYC).", "PBEsol+U single point, 2 runs (24 atoms, 12 k-points, spin-polarised): 5 to 15 s each on 4 vCPUs.", "PBEsol+U search for the lowest filling of the orbitals (24 atoms, 12 k-points, spin-polarised, light settings): 86 s on 4 vCPUs (AMD EPYC).", "HSE06 single point with band energies (24 atoms, 30 k-points, bands at 2 k-points, spin-polarised): 53 s on 16 vCPUs (AMD EPYC).", "Together these used 39 vCPU-hours.", "These runs were for 3 cuts of its faces together."]}}